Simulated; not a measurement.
{"material": "Ag₃Sn on β-Ga₂O₃(100)", "family": "contacts to zinc oxide and gallium oxide", "design": {"semiconductor": "beta-Ga2O3", "face": "(100)", "contact": "Ag3Sn"}, "name": "Ag₃Sn on β-Ga₂O₃(100)", "semiconductor": "beta-Ga2O3", "semiconductor_face": "(100)", "contact": "Ag3Sn", "contact_structure": "relaxed from COD 9011118", "contact_space_group": "Pmmn", "spin": "none, so any magnetic order is left out", "terminating_element": null, "segregated_element": null, "method": "Periodic cells of alternating semiconductor and contact, each with two interfaces and its own orientation of the contact, which takes the strain. The learned potential PET-MAD chose each cell's endings and arrangement. The DFT code then relaxed all but the semiconductor's middle in r²SCAN (PAW, 480 eV). A barrier joins r²SCAN's Fermi level to the bulk's HSE06 band edges through the electrostatic potential in that middle. It and the interface energy are means of the cell's two interfaces. The interface energy is against the bulk semiconductor and the strained contact, whose strain energy is the learned potential's, at the chemical potentials given, which are in the middle of any range that is left free, and against the pure element for any added atoms. That with no reservoir has each cell at the potentials that favour it least, of those that the two crystals allow. A relaxation has settled once its forces are under 0.12 eV/Å and the next step promises under 0.03 eV, or once they are under 0.35 eV/Å and two steps have gained under 0.03 eV.", "check_against_measurements": {"summary": "This method failed its comparison with measurements on such contacts. Against published electron barriers of 28 contacts on ZnO and β-Ga₂O₃, it was 0.57 eV off (root mean square), and 0.28 eV too low on average. The difference between two contacts was 0.75 eV off, which is worse than the 0.25 eV of predicting none, as it makes barriers vary with the metal far more than measured ones do. Compounds and interface energies are unchecked. That comparison came before the search was made to favour stoichiometric faces, and a rerun of most of its cases was still worse than predicting none. The calculated gaps of ZnO and β-Ga₂O₃ are only 2.50 and 4.19 eV, against a measured 3.35 (as quoted in Allen's thesis, University of Canterbury, 2008) and 4.88 (as quoted by Mock et al., Physical Review B 96, 245205, 2017), so hole barriers are probably too low. So these values are this method's, and aren't known to be a real contact's.", "properties": {}}, "notes": ["with one cell, the barrier is that of the arrangement found, and another search could give a different one", "every interface is clean and at 0 K; the search lets the outer 3 to 4 Å of each crystal mix, which for a reactive metal can take up most or all of the contact, as that may be only 11 Å thick", "the search is short and can miss the lowest arrangement, and the barriers have no image lowering or band bending", "the k-mesh is shifted to leave out the zone's centre, so states at a band's very edge aren't sampled; a negative barrier means that the Fermi level lies in the band, and its size is rough", "in choosing the cells, any more or less O than a stoichiometric face has was priced at whichever end of the semiconductor's range of chemical potentials favours it least"], "caution": "Some of these results are doubtful; see the notes after them.", "electron_barrier_eV": 0.53, "hole_barrier_eV": 3.66, "hse06_band_gap_eV": 4.19, "interface_energy_J_per_m2": 1.13, "interface_energy_with_no_reservoir_J_per_m2": 1.13, "values_are": "means over the cells", "cells_without_a_result": 0, "barrier_standard_error_eV": 0.27, "barrier_standard_error_is": "from the 0.27 eV by which such a contact's cells usually scatter", "chemical_potentials_against_the_elements_eV": {"Ga": -2.61, "O": -1.74, "Ag": -0.01, "Sn": -0.03}, "cells": [{"contact_face": "(001)", "contact_strains_percent": [-3.6, -4.9], "area_angstrom2": 52.9, "formula": "Ag30Ga48O72Sn10", "electron_barrier_eV": 0.53, "hole_barrier_eV": 3.66, "interface_energy_J_per_m2": 1.13, "rough_electron_barriers_at_the_semiconductors_upper_and_lower_faces_from_the_field_in_its_middle_eV": [0.46, 0.6], "k_mesh": [6, 4, 1], "largest_force_eV_per_angstrom": 0.089, "relaxation_settled": true, "thickest_mixed_layer_angstrom": 0.0, "contact_atoms": 40, "contact_atoms_over_3.6_angstrom_from_the_semiconductors": 30, "structure_from_the_learned_potential": {"lattice_angstrom": [[0.0, 5.808, 0.0], [-9.115, 0.0, 0.0], [-0.795, 0.03, 39.094]], "species": ["Ag", "Ag", "Ag", "Ag", "Ag", "Ag", "Ag", "Ag", "Ag", "Ag", "Sn", "Sn", "O", "O", "O", "O", "O", "O", "Ga", "Ga", "Ga", "Ga", "Ga", "Ga", "O", "O", "O", "O", "O", "O", "Ga", "Ga", "Ga", "Ga", "Ga", "Ga", "O", "O", "O", "O", "O", "O", "O", "O", "O", "O", "O", "O", "Ga", "Ga", "Ga", "Ga", "Ga", "Ga", "O", "O", "O", "O", "O", "O", "Ga", "Ga", "Ga", "Ga", "Ga", "Ga", "O", "O", "O", "O", "O", "O", "O", "O", "O", "O", "O", "O", "Ga", "Ga", "Ga", "Ga", "Ga", "Ga", "O", "O", "O", "O", "O", "O", "Ga", "Ga", "Ga", "Ga", "Ga", "Ga", "O", "O", "O", "O", "O", "O", "O", "O", "O", "O", "O", "O", "Ga", "Ga", "Ga", "Ga", "Ga", "Ga", "O", "O", "O", "O", "O", "O", "Ga", "Ga", "Ga", "Ga", "Ga", "Ga", "O", "O", "O", "O", "O", "O", "Ag", "Ag", "Ag", "Ag", "Ag", "Sn", "Ag", "Sn", "Sn", "Sn", "Ag", "Ag", "Ag", "Ag", "Ag", "Ag", "Ag", "Ag", "Ag", "Ag", "Ag", "Ag", "Sn", "Sn", "Sn", "Sn", "Ag", "Ag"], "cartesian_positions_angstrom": [[-2.251, 2.882, -16.393], [-6.794, -0.037, -16.413], [-6.792, 2.881, -16.391], [-2.249, -0.038, -16.415], [0.034, -0.043, -14.675], [0.035, 2.874, -14.657], [-4.523, -0.052, -14.59], [-4.52, 2.878, -14.563], [-2.222, 4.326, -13.732], [-6.826, 4.324, -13.731], [-2.197, 1.408, -13.663], [-6.848, 1.406, -13.664], [-7.591, 4.207, -11.024], [-1.523, 4.206, -11.025], [-4.556, 1.695, -10.986], [-7.588, 1.672, -11.029], [-1.525, 1.67, -11.034], [-4.558, 4.228, -10.987], [0.001, 2.947, -10.746], [-6.054, 2.961, -10.721], [-3.063, 2.961, -10.722], [-7.593, 0.035, -10.086], [-1.518, 0.034, -10.086], [-4.556, 0.057, -10.076], [0.001, 0.055, -9.056], [-3.03, 0.06, -9.046], [-6.082, 0.06, -9.045], [0.0, 2.908, -8.867], [-3.034, 2.914, -8.845], [-6.08, 2.915, -8.844], [-4.557, 2.946, -7.802], [-7.601, 2.945, -7.805], [-1.514, 2.945, -7.806], [0.0, 5.769, -7.053], [-3.036, 5.767, -7.056], [-6.078, 5.767, -7.056], [-4.556, 4.571, -6.995], [-7.599, 4.569, -6.995], [-1.514, 4.568, -6.995], [-7.599, 1.344, -6.894], [-1.514, 1.344, -6.894], [-4.556, 1.344, -6.894], [-3.037, 0.156, -5.067], [0.0, 0.156, -5.064], [-6.077, 0.156, -5.067], [-3.038, 2.77, -4.931], [0.0, 2.77, -4.931], [-6.076, 2.77, -4.931], [-1.519, 1.561, -4.864], [-7.596, 1.561, -4.864], [-4.557, 1.561, -4.864], [-3.038, 4.38, -4.054], [0.0, 4.38, -4.054], [-6.076, 4.38, -4.054], [-1.519, 4.423, -3.02], [-7.596, 4.423, -3.02], [-4.557, 4.423, -3.02], [-1.519, 1.426, -2.931], [-7.596, 1.426, -2.931], [-4.557, 1.426, -2.931], [0.0, 1.469, -1.897], [-6.076, 1.469, -1.897], [-3.038, 1.469, -1.897], [-1.519, 4.288, -1.087], [-7.596, 4.288, -1.087], [-4.557, 4.288, -1.087], [0.0, 3.079, -1.02], [-6.076, 3.079, -1.02], [-3.038, 3.079, -1.02], [0.0, 5.69, -0.913], [-6.076, 5.69, -0.913], [-3.038, 5.69, -0.913], [-1.519, 4.504, 0.913], [-7.596, 4.504, 0.913], [-4.557, 4.504, 0.913], [-1.519, 1.308, 1.02], [-7.596, 1.308, 1.02], [-4.557, 1.308, 1.02], [0.0, 0.099, 1.087], [-6.076, 0.099, 1.087], [-3.038, 0.099, 1.087], [-1.519, 2.918, 1.897], [-7.596, 2.918, 1.897], [-4.557, 2.918, 1.897], [0.0, 2.961, 2.931], [-6.076, 2.961, 2.931], [-3.038, 2.961, 2.931], [0.0, 5.772, 3.02], [-6.076, 5.772, 3.02], [-3.038, 5.772, 3.02], [-7.596, 0.006, 4.054], [-4.557, 0.006, 4.054], [-1.519, 0.006, 4.054], [0.0, 2.826, 4.864], [-6.076, 2.826, 4.864], [-3.038, 2.826, 4.864], [-7.596, 1.616, 4.931], [-4.557, 1.616, 4.931], [-1.519, 1.616, 4.931], [-7.596, 4.231, 5.067], [-4.559, 4.232, 5.071], [-1.517, 4.232, 5.071], [-9.108, 3.043, 6.9], [-3.038, 3.045, 6.898], [-6.083, 3.043, 6.9], [-6.084, 5.628, 7.008], [-9.11, 5.628, 7.009], [-3.039, 5.627, 7.009], [-4.561, 4.431, 7.053], [-1.518, 4.431, 7.053], [-7.597, 4.426, 7.052], [-6.084, 1.446, 7.815], [-9.106, 1.446, 7.815], [-3.038, 1.446, 7.811], [-4.563, 1.476, 8.854], [-1.513, 1.476, 8.854], [-7.595, 1.475, 8.887], [-4.568, 4.323, 9.042], [-1.51, 4.323, 9.042], [-7.596, 4.325, 9.06], [-3.039, 4.345, 10.066], [-6.076, 4.345, 10.084], [-0.002, 4.346, 10.084], [-4.531, 1.449, 10.732], [-1.548, 1.45, 10.732], [-7.597, 1.449, 10.771], [-3.038, 0.174, 10.969], [-3.04, 2.718, 10.995], [-0.009, 0.172, 11.028], [-6.067, 0.172, 11.028], [-6.069, 2.719, 11.048], [-0.01, 2.719, 11.048], [-5.345, 5.804, 13.464], [-0.731, 5.805, 13.468], [-0.731, 2.902, 13.472], [-5.346, 2.902, 13.47], [-3.038, 1.447, 14.193], [-3.037, 4.353, 14.323], [-7.595, 1.448, 14.379], [-7.594, 4.354, 14.433], [-5.29, 1.448, 16.121], [-0.783, 1.448, 16.125], [-5.311, 4.353, 16.279], [-0.763, 4.352, 16.281], [-3.037, 5.796, 17.133], [-7.595, 5.805, 17.161], [-3.037, 2.908, 17.132], [-7.594, 2.898, 17.159], [-5.312, 2.906, 18.9], [-0.761, 2.908, 18.904], [-5.313, 5.788, 18.908], [-0.762, 5.786, 18.912], [-3.04, 1.444, 19.766], [-7.592, 1.444, 19.771], [-3.043, 4.347, 19.954], [-7.588, 4.346, 19.954], [-5.315, 1.454, 21.671], [-0.759, 1.455, 21.641], [-5.317, 4.352, 21.808], [-0.76, 4.351, 21.784]]}, "structure_relaxed_in_r2scan": {"lattice_angstrom": [[0.0, 5.808, 0.0], [-9.115, 0.0, 0.0], [-0.794, 0.026, 39.495]], "species": ["Ag", "Ag", "Ag", "Ag", "Ag", "Ag", "Ag", "Ag", "Ag", "Ag", "Sn", "Sn", "O", "O", "O", "O", "O", "O", "Ga", "Ga", "Ga", "Ga", "Ga", "Ga", "O", "O", "O", "O", "O", "O", "Ga", "Ga", "Ga", "Ga", "Ga", "Ga", "O", "O", "O", "O", "O", "O", "O", "O", "O", "O", "O", "O", "Ga", "Ga", "Ga", "Ga", "Ga", "Ga", "O", "O", "O", "O", "O", "O", "Ga", "Ga", "Ga", "Ga", "Ga", "Ga", "O", "O", "O", "O", "O", "O", "O", "O", "O", "O", "O", "O", "Ga", "Ga", "Ga", "Ga", "Ga", "Ga", "O", "O", "O", "O", "O", "O", "Ga", "Ga", "Ga", "Ga", "Ga", "Ga", "O", "O", "O", "O", "O", "O", "O", "O", "O", "O", "O", "O", "Ga", "Ga", "Ga", "Ga", "Ga", "Ga", "O", "O", "O", "O", "O", "O", "Ga", "Ga", "Ga", "Ga", "Ga", "Ga", "O", "O", "O", "O", "O", "O", "Ag", "Ag", "Ag", "Ag", "Ag", "Sn", "Ag", "Sn", "Sn", "Sn", "Ag", "Ag", "Ag", "Ag", "Ag", "Ag", "Ag", "Ag", "Ag", "Ag", "Ag", "Ag", "Sn", "Sn", "Sn", "Sn", "Ag", "Ag"], "cartesian_positions_angstrom": [[-2.226, 2.851, -16.588], [-6.809, -0.002, -16.593], [-6.808, 2.851, -16.598], [-2.225, -0.004, -16.583], [0.044, -0.0, -14.857], [0.043, 2.862, -14.858], [-4.52, -0.016, -14.85], [-4.519, 2.889, -14.844], [-2.226, 4.332, -13.957], [-6.807, 4.333, -13.944], [-2.25, 1.433, -13.782], [-6.786, 1.437, -13.782], [-7.601, 4.203, -10.946], [-1.514, 4.203, -10.946], [-4.555, 1.685, -10.934], [-7.613, 1.681, -10.926], [-1.505, 1.681, -10.929], [-4.556, 4.205, -10.936], [0.0, 2.948, -10.691], [-6.069, 2.944, -10.728], [-3.046, 2.946, -10.722], [-7.598, 0.034, -10.052], [-1.517, 0.034, -10.052], [-4.557, 0.042, -10.065], [-0.0, 0.043, -8.991], [-3.038, 0.05, -9.0], [-6.076, 0.05, -9.0], [-0.0, 2.922, -8.796], [-3.034, 2.921, -8.816], [-6.079, 2.921, -8.82], [-4.558, 2.948, -7.803], [-7.59, 2.948, -7.789], [-1.523, 2.948, -7.785], [0.001, 5.757, -7.046], [-3.04, 5.76, -7.052], [-6.074, 5.76, -7.052], [-4.557, 4.558, -6.938], [-7.592, 4.56, -6.932], [-1.521, 4.561, -6.93], [-7.593, 1.34, -6.858], [-1.52, 1.34, -6.857], [-4.557, 1.343, -6.862], [-3.041, 0.165, -5.031], [0.0, 0.165, -5.031], [-6.075, 0.165, -5.032], [-3.038, 2.77, -4.931], [0.0, 2.77, -4.931], [-6.076, 2.77, -4.931], [-1.519, 1.561, -4.864], [-7.596, 1.561, -4.864], [-4.557, 1.561, -4.864], [-3.038, 4.38, -4.054], [0.0, 4.38, -4.054], [-6.076, 4.38, -4.054], [-1.519, 4.423, -3.02], [-7.596, 4.423, -3.02], [-4.557, 4.423, -3.02], [-1.519, 1.426, -2.931], [-7.596, 1.426, -2.931], [-4.557, 1.426, -2.931], [0.0, 1.469, -1.897], [-6.076, 1.469, -1.897], [-3.038, 1.469, -1.897], [-1.519, 4.288, -1.087], [-7.596, 4.288, -1.087], [-4.557, 4.288, -1.087], [0.0, 3.079, -1.02], [-6.076, 3.079, -1.02], [-3.038, 3.079, -1.02], [0.0, 5.69, -0.913], [-6.076, 5.69, -0.913], [-3.038, 5.69, -0.913], [-1.519, 4.504, 0.913], [-7.596, 4.504, 0.913], [-4.557, 4.504, 0.913], [-1.519, 1.308, 1.02], [-7.596, 1.308, 1.02], [-4.557, 1.308, 1.02], [0.0, 0.099, 1.087], [-6.076, 0.099, 1.087], [-3.038, 0.099, 1.087], [-1.519, 2.918, 1.897], [-7.596, 2.918, 1.897], [-4.557, 2.918, 1.897], [0.0, 2.961, 2.931], [-6.076, 2.961, 2.931], [-3.038, 2.961, 2.931], [0.0, 5.772, 3.02], [-6.076, 5.772, 3.02], [-3.038, 5.772, 3.02], [-7.596, 0.006, 4.054], [-4.557, 0.006, 4.054], [-1.519, 0.006, 4.054], [0.0, 2.826, 4.864], [-6.076, 2.826, 4.864], [-3.038, 2.826, 4.864], [-7.596, 1.616, 4.931], [-4.557, 1.616, 4.931], [-1.519, 1.616, 4.931], [-7.596, 4.222, 5.032], [-4.558, 4.223, 5.034], [-1.52, 4.223, 5.034], [-9.112, 3.045, 6.86], [-3.039, 3.043, 6.864], [-6.079, 3.044, 6.862], [-6.079, 5.639, 6.944], [-9.113, 5.639, 6.94], [-3.039, 5.64, 6.949], [-4.558, 4.438, 7.046], [-1.52, 4.438, 7.046], [-7.596, 4.437, 7.043], [-6.078, 1.442, 7.807], [-9.113, 1.442, 7.801], [-3.041, 1.443, 7.815], [-4.564, 1.472, 8.834], [-1.513, 1.472, 8.826], [-7.597, 1.472, 8.834], [-4.565, 4.33, 8.99], [-1.512, 4.331, 8.989], [-7.598, 4.331, 8.993], [-3.038, 4.344, 10.037], [-6.079, 4.345, 10.044], [-0.0, 4.345, 10.047], [-4.542, 1.448, 10.749], [-1.537, 1.448, 10.736], [-7.597, 1.447, 10.74], [-3.037, 0.176, 10.905], [-3.037, 2.716, 10.927], [-0.001, 0.175, 10.949], [-6.081, 0.173, 10.946], [-6.082, 2.718, 10.965], [-0.0, 2.717, 10.968], [-5.347, 5.804, 13.5], [-0.724, 5.79, 13.503], [-0.724, 2.902, 13.502], [-5.347, 2.886, 13.5], [-3.03, 1.44, 13.961], [-3.04, 4.344, 14.376], [-7.599, 1.441, 14.309], [-7.586, 4.346, 14.468], [-5.288, 1.447, 16.19], [-0.789, 1.448, 16.159], [-5.307, 4.352, 16.358], [-0.756, 4.352, 16.4], [-3.038, 5.803, 17.176], [-7.588, 5.808, 17.196], [-3.038, 2.9, 17.173], [-7.588, 2.893, 17.194], [-5.307, 2.926, 19.002], [-0.762, 2.925, 18.982], [-5.308, 5.768, 19.011], [-0.762, 5.772, 18.994], [-3.039, 1.445, 19.766], [-7.588, 1.445, 19.746], [-3.029, 4.347, 20.12], [-7.598, 4.346, 20.101], [-5.31, 1.452, 21.855], [-0.755, 1.452, 21.704], [-5.311, 4.357, 22.035], [-0.754, 4.357, 22.049]]}}], "notes_on_the_results": {"notes": ["the valence edge is the highest level on the k-mesh, without spin–orbit coupling, so the gap and the hole barrier may be a little over this method's converged values"]}, "run_times": ["structure search with the learned potential PET-MAD (160 atoms): 742 s on 16 vCPUs (AMD EPYC).", "r²SCAN relaxation (160 atoms): 431 s on 16 vCPUs (AMD EPYC).", "r²SCAN single point (160 atoms): 1,042 s on 16 vCPUs (AMD EPYC)."]}